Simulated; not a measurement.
{"formula": "MoCo3Al2", "space_group": "P4/mmm", "property": "surface energy and work function", "of": {"face": "(1 0 0)", "terminations": ["half a plane of Co, with MoAl2 at 1.39 Å beneath it as cut", "half a plane of Co, with MoAl2 at 1.39 Å beneath it as cut"]}, "method": {"name": "r²SCAN on a slab", "program": "dft", "known_error": "In our r²SCAN tests on four faces of Fe and Ni, work functions were 0.25 to 1.0 eV too low, and Fe's mean surface energy matched measurement; other magnets' are untested."}, "notes": ["The slab was started in the crystal's magnetic order, and no other was tried at the face.", "The surface stress is rough: in our test on one face of a metal, it went from 0.8 to 1.9 N/m with the mesh and the thickness.", "The moments are sizes, for each element's outermost atoms, however deep those lie. Each is within a sphere whose radius is about 0.4 of its atom's shortest bond, so a change in that bond at the face changes the value by that alone.", "The cut leaves half of one plane on each side, and a face that ends in a whole plane can have very different values.", "The slab's two sides end in the same planes, but their atoms may lie differently, so its energy and stress are their means, and any pair of numbers has one for each.", "The slab is bare and stoichiometric. A learned potential (PET-OMat) chose its cut and starting positions, from which r²SCAN relaxed it, with its middle held. A reconstruction may have been missed, and no other thickness was tried.", "The remaining notes are on the crystal's structure and ground state.", "r²SCAN puts the magnetic metals Cr, Fe and Co too low in energy beside many of their compounds, so one that has been made can seem unstable, most of all where that element is among its competing phases.", "r²SCAN can give a metal moments that are too large, or that the real one lacks, and can choose the wrong order."], "structure": {"cell": {"a": 2.78, "c": 9.361}, "sites": [["Mo", "1a", 0, 0, 0], ["Co", "1d", 0.5, 0.5, 0.5], ["Co", "2h", 0.5, 0.5, 0.1833], ["Al", "2g", 0, 0, 0.3452]], "relaxed_in": "r²SCAN", "starting_structure": "a calculated one from the Alexandria database", "slab": {"atoms": 48, "thickness_A": 11.1, "surface_cell": {"a": 5.56, "b": 9.77, "gamma": 106.5}}}, "values": {"mean_surface_energy_J_per_m2": 3.1, "work_function_eV": [4.15, 4.31], "mean_tensile_surface_stress_averaged_over_directions_N_per_m": 2.2, "outer_atoms_move_out_from_slab_middle_A": [{"Co": -0.07}, {"Co": {"least": -0.16, "greatest": 0.01}}], "moment_within_spheres_of_topmost_atoms_μB": [{"Co": 1.74}, {"Co": 1.57}], "their_moment_within_spheres_in_the_crystal_μB": [{"Co": 1.27}, {"Co": {"least": 0.55, "greatest": 1.27}}]}, "ground_state": {"method": "r²SCAN", "program": "dft", "energy_above_hull_meV_per_atom": 43, "magnetic_order": "antiferromagnetic"}, "notes_on_the_results": {"notes": ["The cut breaks 30.7 Co–Al (2.44 to 2.48 Å), 15.4 Co–Co (2.78 Å), 15.4 Mo–Co (2.61 Å), 7.7 Al–Al (2.78 Å) and 3.8 Mo–Mo (2.78 Å) bonds per nm², for the two new faces together.", "Another cut of this face gives 2.95 J/m², as the mean of its two sides."]}, "run_times": {"this_property": ["The learned potential PET-OMat, first guess at the structure, which DFT may not use (12 atoms): 8 s on 4 vCPUs (AMD EPYC).", "The learned potential PET-OMat, screening and relaxations of candidate slabs, 4 runs: from 34 s (at most 96 atoms, 1 face) to 3.4 min (at most 96 atoms, 10 faces) on 16 vCPUs (AMD EPYC), summing to 6.1 min.", "r²SCAN relaxation in a fixed cell, 6 runs (spin-polarised, cell with vacuum): from 92 s (60 atoms, 21 k-points, 5 steps) to 15 min (48 atoms, 28 k-points, 11 steps) on 16 vCPUs, summing to 28 min.", "r²SCAN single point, 10 runs (spin-polarised): from 26 s (12 atoms, 1,372 k-points) to 10 min (48 atoms, 60 k-points, cell with vacuum) on 16 vCPUs, summing to 38 min.", "Together these used 19 vCPU-hours.", "These runs were for 6 cuts of its faces together."]}}